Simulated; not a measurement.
{"formula": "Pb6WO6(BO3)2", "space_group": "Cmcm", "property": "band gap", "method": {"name": "HSE06, without phonons or spin–orbit coupling, but for the values that name the coupling", "program": "dft", "known_error": "In our tests on 25 oxides of early transition metals to which it gave 2 to 4 eV, HSE06 missed the measured gap, mostly an edge of absorption, by 0.4 eV on average, and was usually too wide."}, "notes": ["HSE06's band edges were sought on its k-mesh, at points where the ground state's bands lie at or near their edges, and where its own levels pointed to a narrower gap. So a place that symmetry doesn't fix is usually taken from those bands, and is only rough.", "The change that spin–orbit coupling makes to the gap is from HSE06 made self-consistent with it.", "HSE06's band edges weren't searched for again with the coupling, so its gap with that may really be narrower.", "Coordinates of k are in the reciprocal axes of the conventional cell."], "caution": "The crystal's structure or ground state is in some doubt; see the notes after the results.", "values": {"band_gap_eV": 3.2, "gap_type": "indirect", "valence_top_at": "zone-boundary point k = (1, 0, 0)", "conduction_bottom_at": "near k = (1, 0.28, 0)", "least_direct_gap_eV": 3.23, "least_direct_gap_at": "zone-boundary point k = (1, 0, 0)", "band_gap_with_spin_orbit_eV": 3.09, "gap_type_with_spin_orbit": "direct, or nearly so", "least_direct_gap_with_spin_orbit_eV": 3.09}, "structure": {"cell": {"a": 18.39, "b": 6.278, "c": 11.723}, "sites": [["Pb", "8g", 0.2075, 0.2013, 0.25], ["Pb", "16h", 0.1042, 0.2618, 0.5915], ["W", "4c", 0, 0.2274, 0.25], ["B", "8e", 0.2467, 0, 0], ["O", "8e", 0.171, 0, 0], ["O", "8f", 0, 0.0656, 0.1254], ["O", "8g", 0.0777, 0.3992, 0.25], ["O", "8g", 0.1455, 0.8747, 0.25], ["O", "16h", 0.2164, 0.443, 0.5972]], "relaxed_in": "r²SCAN+rVV10", "starting_structure": "a calculated one from the Materials Project"}, "ground_state": {"method": "r²SCAN+rVV10", "program": "dft", "energy_above_hull_meV_per_atom": 2, "band_gap_eV": 2.6, "band_gap_with_spin_orbit_eV": 2.49, "magnetic_order": "none"}, "notes_on_the_results": {"notes": ["At their nearest, the two edges' k-points lie 0.28 Å⁻¹ apart.", "The remaining notes are on the crystal's structure and ground state.", "The ground state's band edges weren't searched for again with spin–orbit coupling, so its gap with that may be too wide."]}, "run_times": {"this_property": ["HSE06 single point with band energies (42 atoms, 12 k-points, bands at 4 k-points): 25 s on 32 vCPUs (AMD EPYC).", "HSE06 single point with band energies (42 atoms, 6 k-points, bands at 2 k-points): 28 s on 16 vCPUs (AMD EPYC).", "HSE06+SOC single point with band energies (42 atoms, 6 k-points, bands at 2 k-points): 2.6 min on 32 vCPUs (Intel Xeon).", "Together these used 1.7 vCPU-hours."]}}